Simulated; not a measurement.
{"formula": "Cs2CaTa6Cl18", "space_group": "R-3", "property": "refractive index and optical absorption", "method": {"name": "r²SCAN by independent particles, moved to HSE06's gap, without excitons, local fields, phonons or spin–orbit coupling", "program": "dft", "known_error": "In our tests on 54 crystals with direct gaps over 1.2 eV, it missed the refractive index measured below the gap by 3% on average, while Abbe numbers were about a quarter too high, and absorption near the edge was often only half the measured."}, "notes": ["The onsets share the error of HSE06's gap. We have no test on such crystals, and in our tests on other compounds of early transition metals HSE06 was usually wider than the measured gap, mostly an edge of absorption, by 0.4 to 1.0 eV.", "Coordinates of k are in the reciprocal axes of the conventional cell.", "The remaining notes are on the crystal's structure and ground state.", "The gap of a halide in r²SCAN is typically 25 to 35% too narrow, by our tests.", "With spin–orbit coupling a gap in r²SCAN is usually too narrow, so it needn't be nearer the real one than the gap without."], "caution": "Some of these results are doubtful; see the notes after them.", "structure": {"cell": {"a": 9.504, "c": 26.023}, "sites": [["Cs", "6c", 0, 0, 0.2754], ["Ca", "3a", 0, 0, 0], ["Ta", "18f", 0.041, 0.1922, 0.5451], ["Cl", "18f", 0.0144, 0.2453, 0.938], ["Cl", "18f", 0.0486, 0.2299, 0.392], ["Cl", "18f", 0.0544, 0.2578, 0.1662]], "relaxed_in": "r²SCAN", "starting_structure": "a calculated one from the Materials Cloud three-dimensional crystals database, as copied in the data set Massive Atomic Diversity"}, "values": {"refractive_index_at_long_wavelengths": 2.31, "electronic_permittivity": 5.32, "refractive_index_at_589_nm": 3.78, "refractive_index_at_589_nm_by_polarisation": {"across c": 3.86, "along c": 3.62}, "birefringence_at_long_wavelengths": 0.004, "birefringence_at_589_nm": 0.237, "abbe_number": null, "onset_of_direct_absorption_at_1_per_μm_eV": 1.99, "onset_above_band_gap_eV": 0.01, "onset_of_direct_absorption_at_10_per_μm_eV": 2.02, "direct_absorption_at_589_nm_per_μm": 43, "efficiency_of_an_ideal_solar_cell_0.5_μm_thick_by_direct_absorption_percent": 11.6}, "ground_state": {"method": "r²SCAN", "program": "dft", "energy_above_hull_meV_per_atom": 0, "magnetic_order": "none"}, "notes_on_the_results": {"notes": ["Every transition is moved up by 0.42 eV, which makes the least direct gap 1.99 eV, as in HSE06. That is also its band gap, to within 0.02 eV.", "The transition across r²SCAN's least direct gap, at the zone-boundary point k = (0, 0, 1.5), is weak: its Kane energy 2|p|²/m is 0.48 eV, as a mean over polarisations (0.00 across c and 1.4 along c). That is summed over the 2 transitions within about 0.03 eV of the lowest. The first transition at that point whose mean Kane energy is 1 eV or more lies 1.46 eV higher. But absorption is strong just above that gap, so the transition across the least direct gap doesn't describe the edge.", "Up to 9 eV, the mean ε₂, smoothed, has 5 peaks, of which the lowest in energy and the most prominent are 9.4 at 2.1 eV, 8.2 at 3.6 eV, 7.5 at 5.7 eV and 4.9 at 7.5 eV.", "Light of 589 nm lies above the direct gap, so the index there is the real part of a complex one, which we haven't tested and which can change fast with the wavelength. The mean index doesn't rise from 656 nm to 486, where it is 2.99 and 1.89, so it has no Abbe number.", "Sunlight (AM1.5G) offers 15.0 mA/cm² above the band gap of 1.98 eV, of which a film 500 nm thick on a mirror, with no reflection at its front, absorbs 7.6. With only the radiative loss of a perfect absorber with that gap, a film's efficiency would be 11.6%.", "Spin–orbit coupling, which is left out, narrows the least direct gap by 0.14 eV, and may move the onsets by as much."]}, "run_times": {"this_property": ["HSE06 single point with band energies (27 atoms, 16 k-points, bands at 3 k-points): 61 s on 16 vCPUs (AMD EPYC).", "r²SCAN single point with independent-particle optics, 2 runs (27 atoms, 3×3×3 k-mesh): 34 s (1 k-point for the optics, 82 empty bands) and 24 min (158 empty bands) on 4 vCPUs (AMD EPYC).", "Together these used 1.9 vCPU-hours."]}}